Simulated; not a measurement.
{"formula": "MgZnSn2", "space_group": "P4/mmm", "property": "relaxed structure and formation energy", "method": {"name": "r²SCAN", "program": "dft", "known_error": "On alloys and other crystals with few anions or none in our tests, it missed measured formation enthalpies by 0.05 eV per atom and volumes by 1.5% on average. Its competing phases and elements may have used any of our builds. Put on one zero, their energies agreed within 0.13 meV per atom in nine of ten, but about one magnetic run in fifty ended in another state."}, "notes": ["A learned potential took the relaxation's first steps, and DFT finished it. No distortion of lower symmetry was looked for, except any that an order of spins or orbitals brings, so the crystal may be unstable against one.", "The values with spin–orbit coupling rest on a further run, with no atom moved. All the others leave it out.", "The hull is built from a list of measured and predicted phases of these elements, in the same method. Most of those were relaxed by a learned potential and then loosely by DFT, which in a few left the potential's cell as it was.", "The states at the Fermi level are averaged over about 0.1 eV.", "The formation energy is relative to hcp Mg, hcp Zn and grey Sn.", "Our list of phases has no other structure of this formula, so none was compared.", "r²SCAN puts grey tin, the reference for Sn, about 0.1 eV per atom too far below white tin, the metal (against the real difference in Mehl et al., arXiv:2010.07168). So a metal's formation energy can be about 0.1 eV too high for each Sn atom, as our fit to measured intermetallics also finds, with a wide scatter. That changes its energy above the hull only where elemental Sn is a competing phase."], "values": {"formation_energy_eV_per_atom": 0.088, "energy_above_hull_meV_per_atom": 199, "cohesive_energy_eV_per_atom": 2.34, "band_gap_eV": 0.0, "states_at_fermi_level_per_eV_per_atom": 0.38, "unenhanced_sommerfeld_coefficient_mJ_per_K2_per_mol_of_atoms": 0.9, "density_g_per_cm3": 6.12, "volume_Å3_per_atom": 22.18, "magnetic_order": "none", "formation_energy_with_spin_orbit_eV_per_atom": 0.091, "band_gap_with_spin_orbit_eV": 0.0, "states_at_fermi_level_with_spin_orbit_per_eV_per_atom": 0.38, "dimensions_of_bonding": 3, "is_polar": false, "nearest_neighbours_Å": {"Mg–Sn": 3.11, "Zn–Sn": 3.11}, "neighbours": {"Mg": "8 Sn at 3.11 Å and 4 Zn at 3.25 Å [cuboctahedron]", "Zn": "8 Sn at 3.11 Å and 4 Mg at 3.25 Å", "Sn": "4 Mg at 3.11 Å, 4 Zn at 3.11 Å and 4 Sn at 3.25 Å [cuboctahedron]"}, "lowest_mixture_of_other_formulas": [{"formula": "Sn", "share_of_atoms": 0.438}, {"formula": "MgZn2", "space_group": "P6_3/mmc", "share_of_atoms": 0.375, "formation_energy_eV_per_atom": -0.165, "structure_is_from": "the Materials Project"}, {"formula": "Mg2Sn", "space_group": "Fm-3m", "share_of_atoms": 0.188, "formation_energy_eV_per_atom": -0.26, "structure_is_from": "the Materials Project"}], "energy_above_that_mixture_meV_per_atom": 199}, "structure": {"cell": {"a": 4.597, "c": 4.198}, "sites": [["Mg", "1a", 0, 0, 0], ["Zn", "1c", 0.5, 0.5, 0], ["Sn", "2e", 0, 0.5, 0.5]], "relaxed_in": "r²SCAN", "before_relaxation": {"source": "a calculated one from the Alexandria database", "space_group": "P4/mmm", "cell": {"a": 4.597, "c": 4.332}, "sites": [["Mg", "1a", 0, 0, 0], ["Zn", "1c", 0.5, 0.5, 0], ["Sn", "2e", 0, 0.5, 0.5]]}}, "notes_on_the_results": {"notes": ["No moments survive from a start with parallel spins."]}, "run_times": {"relaxation_and_ground_state": ["The learned potential PET-MAD, first guess at the structure, which DFT may not use (4 atoms): 14 s on 4 vCPUs (AMD EPYC).", "r²SCAN single point, 3 runs (4 atoms): from 6 s (360 k-points, light settings) to 9 s (360 k-points, spin-polarised, light settings) on 4 vCPUs (Intel Xeon), summing to 22 s.", "r²SCAN relaxation (4 atoms, 384 k-points, 8 steps): 21 s on 4 vCPUs (Intel Xeon).", "r²SCAN relaxation (4 atoms, 2,200 k-points, 6 steps): 16 s on 16 vCPUs (Intel Xeon).", "r²SCAN single point with band energies (4 atoms, 490 k-points, bands at 229 k-points): 14 s on 4 vCPUs (Intel Xeon).", "r²SCAN single point with density of states (4 atoms, 1,458 k-points): 16 s on 4 vCPUs (Intel Xeon).", "r²SCAN+SOC single point with density of states (4 atoms, 1,458 k-points): 27 s on 16 vCPUs (Intel Xeon).", "Together these used 17 vCPU-minutes."]}}